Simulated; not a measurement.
{"formula": "TbB4", "space_group": "P4/mbm", "property": "relaxed structure and ground state", "method": {"name": "MS2", "program": "VASP 6.6.1", "in_general": "The crystal is relaxed with density functional theory in VASP, a plane-wave PAW code, using MS2, a meta-GGA functional, with spin. DFT starts from a learned potential's guess (PET-MAD or PET-OMat) where that lies near the starting structure, and from the starting structure too where the guess goes far. A few collinear magnetic orders are tried wherever a moment survives, and the relaxation keeps the starting symmetry unless such an order lowers it. All this is at 0 K, for perfectly ordered crystals, without zero-point energy, spin–orbit coupling, a Hubbard U or long-range dispersion forces. VASP gives the energies, forces and stresses, and our own optimiser moves the atoms and the cell, with the stress corrected for the finite cutoff. In our tests, runs on one structure settled in states up to 0.17 eV per atom apart, and volumes were up to 8% too small.", "caveats": ["Holding 4f in the core can leave false steps in formation energy against La and Lu, which keep it in the valence. We haven't measured them in MS2. A frozen 4f shell overstates the lanthanides' contraction. In our r²SCAN tests against measured cells, insulators' volumes were typically 2% too large with Pr or Nd and 1 to 2% too small with Dy to Tm, against 0.5% too large with Y, La or Lu.", "Our PAW files hold the 4f electrons of Tb in the core, as those of a trivalent ion, so its 4f moments and levels are left out unless a method treats that shell by name."]}, "notes": ["Tb is calculated as trivalent, with its 4f electrons held in the core, so their moment and levels are left out.", "Holding 4f in the core can leave false steps in formation energy against La and Lu, which keep it in the valence. We haven't measured them in MS2. A frozen 4f shell overstates the lanthanides' contraction. In our r²SCAN tests against measured cells, insulators' volumes were typically 2% too large with Pr or Nd and 1 to 2% too small with Dy to Tm, against 0.5% too large with Y, La or Lu."], "structure": {"cell": {"a": 7.063, "c": 4.009}, "sites": [["Tb", "4g", 0.1823, 0.6823, 0], ["B", "4e", 0, 0, 0.203], ["B", "4h", 0.4132, 0.9132, 0.5], ["B", "8j", 0.0381, 0.1761, 0.5]], "relaxed_in": "MS2", "starting_structure": "a measured one from the Crystallography Open Database", "before_relaxation": {"space_group": "P4/mbm", "cell": {"a": 7.12, "c": 4.031}, "sites": [["Tb", "4g", 0.183, 0.683, 0], ["B", "4e", 0, 0, 0.207], ["B", "4h", 0.418, 0.918, 0.5], ["B", "8j", 0.044, 0.176, 0.5]]}}, "values": {"volume_Å3_per_atom": 10.0, "density_g_per_cm3": 6.71, "formation_energy_eV_per_atom": -0.612, "band_gap_eV": 0.0, "magnetic_order_without_4f_moments": "none"}, "measured": ["Measured at an unlisted temperature: a = 7.120 Å and c = 4.031 Å (Elf et al., Solid State Communications, 1981; COD 1511519). The relaxed volume is 2.1% smaller. In the measured cell, the relaxed fractional coordinates put every atom within 0.05 Å of its measured place."], "notes_on_the_results": {"notes": ["Relaxed TbB₄: space group P4/mbm, 20 atoms in the primitive cell, 10.00 Å³ per atom, 6.71 g/cm³", "Neighbours: Tb has 18 B at 2.71 to 3.06 Å and 5 Tb (1 at 3.64 and 4 at 3.66 Å). B1 has 5 B (1 at 1.63 and 4 at 1.74 Å) and 4 Tb at 2.71 Å. B2 has 3 B (2 at 1.71 and 1 at 1.73 Å) and 6 Tb (4 at 2.84 and 2 at 3.06 Å). B3 has 5 B (1 at 1.71, 2 at 1.74 and 2 at 1.80 Å) and 4 Tb (2 at 2.73 and 2 at 2.81 Å).", "Formation energy: −0.612 eV per atom, from hcp Tb (space group P6_3/mmc) and α-rhombohedral B (space group R-3m).", "Magnetism: no moments survive from a start with parallel spins. Tb's 4f moment is left out, since its 4f electrons are held in the core.", "Band gap (MS2): none, so it is a metal. Its electrons could fill whole bands, but these overlap the next by at least 0.92 eV. The density of states at the Fermi level, averaged over about 0.1 eV, is 0.09 per eV per atom."]}, "run_times": {"this_calculation": ["VASP, MS2 single point, 2 runs (20 atoms): 96 s (24 k-points, spin-polarised, light settings) and 2.8 min (216 k-points) on 4 vCPUs (AMD EPYC).", "The learned potential PET-OMat, finite-difference Hessian to precondition DFT's relaxation, 2 runs (20 atoms): 7 to 15 s each on 4 vCPUs.", "VASP, MS2 relaxation, 2 runs (20 atoms, 3 steps): 1.7 min (90 k-points) and 2.8 min (216 k-points) on 16 vCPUs (AMD EPYC).", "VASP, MS2 single point with band energies (20 atoms, 216 k-points, bands at 69 k-points): 2.8 min on 16 vCPUs (AMD EPYC).", "Together these used 2.3 vCPU-hours."]}}